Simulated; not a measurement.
{"formula": "Sc2MnRu5B2", "space_group": "P4/mbm", "property": "Bader charges", "method": {"name": "r²SCAN, with Bader's analysis of the density", "program": "our DFT code", "known_error": "In our tests on over 100 crystals, our DFT code's and VASP's mean charges of an element differed by 0.01 e in the median, and by about 0.3 e at most, in perchlorates, where our DFT code's match a calculation with all the electrons."}, "notes": ["Sites are numbered by element in the order of the structure's list, and are given only where an element's atoms differ by 0.05 e or more.", "A Bader charge is not an oxidation state: in a salt it's usually smaller, and in an alloy it also counts how the atoms share the space.", "Our own script averages the atoms' charges, and gives any maximum of the density on a bond between two like atoms of a non-metal or metalloid to those atoms.", "Electrons between the atoms, as in an electride, count as an atom's unless the density has a maximum there.", "The remaining notes are on the crystal's structure and ground state.", "r²SCAN can give a metal moments that are too large, or that the real one lacks, and can choose the wrong order."], "structure": {"cell": {"a": 9.279, "c": 3.021}, "sites": [["Sc", "4g", 0.1744, 0.6744, 0], ["Mn", "2a", 0, 0, 0], ["Ru", "2c", 0, 0.5, 0.5], ["Ru", "8j", 0.0717, 0.2137, 0.5], ["B", "4g", 0.3753, 0.8753, 0]], "relaxed_in": "r²SCAN", "starting_structure": "a calculated one from the Alexandria database"}, "values": {"mean_charges_e": {"Sc": 1.59, "Mn": 0.54, "Ru": -0.6, "B": -0.35}, "charges_of_unlike_sites_e": {"Ru1": -0.46, "Ru2": -0.64}, "mean_basin_volumes_Å3": {"Sc": 9.6, "Mn": 10.9, "Ru": 16.9, "B": 7.8}}, "ground_state": {"method": "r²SCAN", "program": "our DFT code", "energy_above_hull_meV_per_atom": 0, "magnetic_order": "ferromagnetic"}, "run_times": {"this_property": ["Our DFT code, r²SCAN single point with Bader charges (20 atoms, 400 k-points, spin-polarised): 62 s on 16 vCPUs (AMD EPYC)."]}}